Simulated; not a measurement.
{"series": "Ions by the loss of OiPr from M(OH)(OiPr)2, in the gas", "what_changes": "the central atom, M", "about": "These values are gathered from the members' own records, and the series may have further members that aren't given here. A pair of members is compared in the methods that have both. The methods disagree on it if two put it in opposite orders, each by more than any stated margin, and it's otherwise too close to tell if one is within that margin. Signs are counted likewise. A percentage is null where the mean size is within the margin. Agreement between methods doesn't show that they're right.", "quantities": [{"quantity": "the threshold at 0 K of dissociative attachment, with the electron on what is lost, in eV", "methods_and_checks": ["A threshold is the least energy that an electron has to bring for the parts at rest, with no barrier or resonance calculated, and a negative one means that the step gives out energy. Single points in PySCF, in a triple-zeta basis with diffuse functions (quadruple zeta for CCSD(T)), on ωB97X-D3(BJ) structures, with a shared spin–orbit shift and, unless the value is vertical, zero-point energy. A member may never have been made. Each ion has the lowest form that any start reached. Other isomers weren't searched for, and may lie lower. Thresholds of attachment aren't checked against measurements."], "members": [{"member": "e⁻ + Sc(OH)(OiPr)2 → Sc(OH)(OiPr) + OiPr⁻", "ωB97M-V": 3.23, "PBE0-D3(BJ)": 3.15, "r²SCAN-D4": 3.12, "B2GP-PLYP-D3(BJ)": 3.28}, {"member": "e⁻ + Y(OH)(OiPr)2 → Y(OH)(OiPr) + OiPr⁻", "ωB97M-V": 3.14, "PBE0-D3(BJ)": 2.96, "r²SCAN-D4": 2.92, "B2GP-PLYP-D3(BJ)": 3.07}, {"member": "e⁻ + La(OH)(OiPr)2 → La(OH)(OiPr) + OiPr⁻", "ωB97M-V": 3.05, "PBE0-D3(BJ)": 2.88, "r²SCAN-D4": 2.81, "B2GP-PLYP-D3(BJ)": 2.96}, {"member": "e⁻ + P(OH)(OiPr)2 → P(OH)(OiPr) + OiPr⁻", "ωB97M-V": 2.35, "PBE0-D3(BJ)": 2.21, "r²SCAN-D4": 2.1, "B2GP-PLYP-D3(BJ)": 2.26}, {"member": "e⁻ + As(OH)(OiPr)2 → As(OH)(OiPr) + OiPr⁻", "ωB97M-V": 1.73, "PBE0-D3(BJ)": 1.65, "r²SCAN-D4": 1.58, "B2GP-PLYP-D3(BJ)": 1.72}, {"member": "e⁻ + Sb(OH)(OiPr)2 → Sb(OH)(OiPr) + OiPr⁻", "ωB97M-V": 1.64, "PBE0-D3(BJ)": 1.59, "r²SCAN-D4": 1.54, "B2GP-PLYP-D3(BJ)": 1.66}], "agreement": {"margin": 0.05, "all methods": {"on_each_member's_sign": {"agree": 6, "disagree": 0}, "on_each_pair's_order": {"agree": 14, "disagree": 0, "too_close_to_tell": 1}}, "PBE0-D3(BJ) against ωB97M-V": {"on_each_member's_sign": {"agree": 6, "disagree": 0}, "on_each_pair's_order": {"agree": 15, "disagree": 0}, "mean_difference": -0.117, "mean_absolute_difference_as_percent_of_the_mean_size": 4.6, "mean_absolute_difference_in_changes_between_members_as_percent_of_their_mean_size": 7.6}, "r²SCAN-D4 against ωB97M-V": {"on_each_member's_sign": {"agree": 6, "disagree": 0}, "on_each_pair's_order": {"agree": 14, "disagree": 0, "too_close_to_tell": 1}, "mean_difference": -0.178, "mean_absolute_difference_as_percent_of_the_mean_size": 7.1, "mean_absolute_difference_in_changes_between_members_as_percent_of_their_mean_size": 9.4}, "B2GP-PLYP-D3(BJ) against ωB97M-V": {"on_each_member's_sign": {"agree": 6, "disagree": 0}, "on_each_pair's_order": {"agree": 15, "disagree": 0}, "mean_difference": -0.0317, "mean_absolute_difference_as_percent_of_the_mean_size": 2.2, "mean_absolute_difference_in_changes_between_members_as_percent_of_their_mean_size": 8.5}}}, {"quantity": "the threshold at 0 K of dissociative ionisation, in eV", "methods_and_checks": ["A threshold is the least energy that an electron has to bring for the parts at rest, with no barrier or resonance calculated, and a negative one means that the step gives out energy. Single points in PySCF, in a triple-zeta basis with diffuse functions (quadruple zeta for CCSD(T)), on ωB97X-D3(BJ) structures, with a shared spin–orbit shift and, unless the value is vertical, zero-point energy. A member may never have been made. Each ion has the lowest form that any start reached. Other isomers weren't searched for, and may lie lower. The check that follows covers only the members that are marked as within it. On 16 measured thresholds of dissociative ionisation (of halomethanes, three hydrides and three carbonyls), ωB97M-V is off by a mean of 0.25 eV (2.1%), which passes the limit of 3% that was set beforehand, as do its trends."], "members": [{"member": "e⁻ + Sc(OH)(OiPr)2 → Sc(OH)(OiPr)⁺ + OiPr + 2 e⁻", "ωB97M-V": 10.66, "PBE0-D3(BJ)": 10.5, "r²SCAN-D4": 10.42, "B2GP-PLYP-D3(BJ)": 10.81}, {"member": "e⁻ + Y(OH)(OiPr)2 → Y(OH)(OiPr)⁺ + OiPr + 2 e⁻", "ωB97M-V": 10.28, "PBE0-D3(BJ)": 10.07, "r²SCAN-D4": 10.02, "B2GP-PLYP-D3(BJ)": 10.34}, {"member": "e⁻ + La(OH)(OiPr)2 → La(OH)(OiPr)⁺ + OiPr + 2 e⁻", "ωB97M-V": 9.49, "PBE0-D3(BJ)": 9.32, "r²SCAN-D4": 9.26, "B2GP-PLYP-D3(BJ)": 9.56}, {"member": "e⁻ + P(OH)(OiPr)2 → P(OH)(OiPr)⁺ + OiPr + 2 e⁻", "ωB97M-V": 10.44, "PBE0-D3(BJ)": 10.42, "r²SCAN-D4": 10.32, "B2GP-PLYP-D3(BJ)": 10.47}, {"member": "e⁻ + As(OH)(OiPr)2 → As(OH)(OiPr)⁺ + OiPr + 2 e⁻", "ωB97M-V": 10.39, "PBE0-D3(BJ)": 10.3, "r²SCAN-D4": 10.22, "B2GP-PLYP-D3(BJ)": 10.39}, {"member": "e⁻ + Sb(OH)(OiPr)2 → Sb(OH)(OiPr)⁺ + OiPr + 2 e⁻", "ωB97M-V": 10.37, "PBE0-D3(BJ)": 10.23, "r²SCAN-D4": 10.17, "B2GP-PLYP-D3(BJ)": 10.34}], "agreement": {"margin": 0.05, "all methods": {"on_each_member's_sign": {"agree": 6, "disagree": 0}, "on_each_pair's_order": {"agree": 11, "disagree": 0, "too_close_to_tell": 4}}, "PBE0-D3(BJ) against ωB97M-V": {"on_each_member's_sign": {"agree": 6, "disagree": 0}, "on_each_pair's_order": {"agree": 13, "disagree": 0, "too_close_to_tell": 2}, "mean_difference": -0.132, "mean_absolute_difference_as_percent_of_the_mean_size": 1.3, "mean_absolute_difference_in_changes_between_members_as_percent_of_their_mean_size": 19.1}, "r²SCAN-D4 against ωB97M-V": {"on_each_member's_sign": {"agree": 6, "disagree": 0}, "on_each_pair's_order": {"agree": 13, "disagree": 0, "too_close_to_tell": 2}, "mean_difference": -0.203, "mean_absolute_difference_as_percent_of_the_mean_size": 2.0, "mean_absolute_difference_in_changes_between_members_as_percent_of_their_mean_size": 14.8}, "B2GP-PLYP-D3(BJ) against ωB97M-V": {"on_each_member's_sign": {"agree": 6, "disagree": 0}, "on_each_pair's_order": {"agree": 11, "disagree": 0, "too_close_to_tell": 4}, "mean_difference": 0.0467, "mean_absolute_difference_as_percent_of_the_mean_size": 0.6, "mean_absolute_difference_in_changes_between_members_as_percent_of_their_mean_size": 18.0}}}, {"quantity": "the threshold at 0 K of dissociative attachment, with the electron on what remains, in eV", "methods_and_checks": ["A threshold is the least energy that an electron has to bring for the parts at rest, with no barrier or resonance calculated, and a negative one means that the step gives out energy. Single points in PySCF, in a triple-zeta basis with diffuse functions (quadruple zeta for CCSD(T)), on ωB97X-D3(BJ) structures, with a shared spin–orbit shift and, unless the value is vertical, zero-point energy. A member may never have been made. Each ion has the lowest form that any start reached. Other isomers weren't searched for, and may lie lower. Thresholds of attachment aren't checked against measurements."], "members": [{"member": "e⁻ + Sc(OH)(OiPr)2 → Sc(OH)(OiPr)⁻ + OiPr", "ωB97M-V": 4.28, "PBE0-D3(BJ)": 4.21, "r²SCAN-D4": 4.3, "B2GP-PLYP-D3(BJ)": 4.42}, {"member": "e⁻ + Y(OH)(OiPr)2 → Y(OH)(OiPr)⁻ + OiPr", "ωB97M-V": 4.08, "PBE0-D3(BJ)": 3.91, "r²SCAN-D4": 3.99, "B2GP-PLYP-D3(BJ)": 4.1}, {"member": "e⁻ + La(OH)(OiPr)2 → La(OH)(OiPr)⁻ + OiPr", "ωB97M-V": 4.14, "PBE0-D3(BJ)": 3.95, "r²SCAN-D4": 4.03, "B2GP-PLYP-D3(BJ)": 4.12}, {"member": "e⁻ + P(OH)(OiPr)2 → P(OH)(OiPr)⁻ (as loosely held pieces) + OiPr", "note": "P(OH)(OiPr)⁻ has 1 stretched or broken P–O bond (3.84 Å), 1 stretched or broken O–H bond (1.70 Å) and 1 new O–H contact at a bonding distance (0.99 Å). Without the long bonds, its pieces are PO (Hirshfeld charge -0.78) and C3H8O (Hirshfeld charge -0.22). So this value isn't comparable with an intact ion's. The methods disagree on the spin of P(OH)(OiPr)⁻: the singlet is lower in ωB97M-V, by up to 0.03 eV. The relaxed P(OH)(OiPr)⁻ is taken as the triplet in every method.", "ωB97M-V": 3.57, "PBE0-D3(BJ)": 3.24, "r²SCAN-D4": 3.07, "B2GP-PLYP-D3(BJ)": 3.43}, {"member": "e⁻ + As(OH)(OiPr)2 → As(OH)(OiPr)⁻ + OiPr", "ωB97M-V": 2.54, "PBE0-D3(BJ)": 2.47, "r²SCAN-D4": 2.45, "B2GP-PLYP-D3(BJ)": 2.66}, {"member": "e⁻ + Sb(OH)(OiPr)2 → Sb(OH)(OiPr)⁻ + OiPr", "ωB97M-V": 2.17, "PBE0-D3(BJ)": 2.1, "r²SCAN-D4": 2.12, "B2GP-PLYP-D3(BJ)": 2.31}], "agreement": {"margin": 0.05, "all methods": {"on_each_member's_sign": {"agree": 6, "disagree": 0}, "on_each_pair's_order": {"agree": 14, "disagree": 0, "too_close_to_tell": 1}}, "PBE0-D3(BJ) against ωB97M-V": {"on_each_member's_sign": {"agree": 6, "disagree": 0}, "on_each_pair's_order": {"agree": 14, "disagree": 0, "too_close_to_tell": 1}, "mean_difference": -0.15, "mean_absolute_difference_as_percent_of_the_mean_size": 4.3, "mean_absolute_difference_in_changes_between_members_as_percent_of_their_mean_size": 11.1}, "r²SCAN-D4 against ωB97M-V": {"on_each_member's_sign": {"agree": 6, "disagree": 0}, "on_each_pair's_order": {"agree": 14, "disagree": 0, "too_close_to_tell": 1}, "mean_difference": -0.137, "mean_absolute_difference_as_percent_of_the_mean_size": 4.1, "mean_absolute_difference_in_changes_between_members_as_percent_of_their_mean_size": 17.5}, "B2GP-PLYP-D3(BJ) against ωB97M-V": {"on_each_member's_sign": {"agree": 6, "disagree": 0}, "on_each_pair's_order": {"agree": 14, "disagree": 0, "too_close_to_tell": 1}, "mean_difference": 0.0433, "mean_absolute_difference_as_percent_of_the_mean_size": 2.8, "mean_absolute_difference_in_changes_between_members_as_percent_of_their_mean_size": 12.5}}}]}